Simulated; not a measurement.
{"formula": "RhAl", "space_group": "Pm-3m", "property": "optical response and colour of a metal", "method": {"name": "r²SCAN", "program": "dft", "known_error": "In our tests on 21 metals, its reflectance near 633 nm missed the measured one by 4 percentage points in the median, but by 19 to 28 in copper, TiN and AuAl₂, and in an earlier test by 38 in VN."}, "notes": ["The spectrum is that of independent particles, without local fields or spin–orbit coupling. The free electrons' damping isn't calculated, but taken as 0.1 eV. The transitions between bands are smeared by 0.1 eV, and their lifetimes, which would smooth peaks and dips, are left out.", "A reflectance is a flat surface's at normal incidence, and the colour is that of its mirror reflection in daylight. They and ε are means over polarisations. The film is free-standing and has that mean ε, and the sunlight is AM1.5G. The sphere is far smaller than the wavelength, and a value for a range is a mean over photon energy.", "The lowest plasmon is taken as the first energy at which ε₁ rises through zero with an ε₂ under 2, or under 5 if that zero is sharp. The strongest peak of energy loss can lie far higher. Over 8 eV ε₁ often grazes zero, so the plasmon can be many eV wide, and another zero could have counted. Its energy hasn't been tested against measurement."], "structure": {"cell": {"a": 2.978}, "sites": [["Rh", "1a", 0, 0, 0], ["Al", "1b", 0.5, 0.5, 0.5]], "relaxed_in": "r²SCAN", "starting_structure": "a calculated one from the Materials Project"}, "values": {"unscreened_plasma_energy_of_free_electrons_eV": 4.98, "lowest_plasmon_eV": 19.94, "interband_onset_eV": null, "reflectance_percent": {"450 nm": 43, "550 nm": 44, "633 nm": 47, "650 nm": 47}, "permittivity_at_633_nm": {"ε1": 1.0, "ε2": 14}, "interband_ε2": {"0.5 eV": 12, "0.75 eV": 21, "1 eV": 21, "1.25 eV": 19, "1.5 eV": 17, "2 eV": 14, "3 eV": 12, "5 eV": 4.9}, "colour_CIELAB": {"L*": 72, "a*": 2, "b*": 2, "C*": 3}, "sunlight_absorbed_by_an_opaque_piece_percent": 48, "daylight_through_a_10_nm_film_percent": 33, "absorption_of_a_small_sphere_in_water_um2_per_um3": {"400 to 700 nm": 17, "700 to 1350 nm": 7.5}, "mean_interband_ε2_from_800_to_2500_nm": 19}, "ground_state": {"method": "r²SCAN", "program": "dft", "energy_above_hull_meV_per_atom": 0, "magnetic_order": "none"}, "notes_on_the_results": {"notes": ["The mean ε₁ first rises through zero at 1.67 eV, but with an ε₂ of 16 that is too damped to count as a plasmon. The lowest zero that is sharp, or has little loss, is the plasmon at 19.94 eV.", "Up to 8 eV, the mean ε₂ of the transitions between bands has local peaks of 22 at 0.9 eV and 11 at 6.5 eV. It is already over 1 at 0.3 eV, the lowest energy that is looked at, so no onset is given. A clear window, in which it stays under 1 just above the plasmon, is looked for only where the plasmon lies under 5 eV.", "Between 0.5 and 5 eV, a small sphere of it in water absorbs with its most prominent peak at 4.72 eV, where its cross-section for each volume is 60 μm² per μm³ and ε is 0.36 + 5.7i. The sphere's plasmon needs ε₁ near −3.5 and a small ε₂."]}, "run_times": {"this_property": ["r²SCAN single point with independent-particle optics (2 atoms, 2,000 k-points, 15 empty bands): 6 s on 4 vCPUs (AMD EPYC)."]}}